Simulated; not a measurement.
{"material": "rutile TiO₂, as a (001) film clamped to the lattice of SnO₂", "wanted": "its permittivity, soft modes and gap, as a capacitor's dielectric", "series": ["rutile TiO₂, as a (hkl) film clamped to the lattice of SnO₂: the film's plane changes", "rutile TiO₂, as a (001) film clamped to the lattice of an electrode: the electrode changes", "rutile TiO₂, as a (001) film strained towards the lattice of SnO₂: the share of the misfit changes"], "method": "Plane-wave PAW DFT in VASP 6.6.1 (a patched build, r10), at 0 K and without spin, in a neutral periodic cell, Ti₈O₁₆. It has a cutoff of 600 eV, mostly the GW potentials, a correction for Pulay stress, and 16 k-points, moved a quarter of a step off Γ. The learned potential PET-MAD searched for distortions from 33 shaken starts, and PBEsol relaxed its lowest 2 minima and went on from the lowest. Each functional relaxed the atoms and the lattice itself, and went on downhill wherever a vibration at Γ was unstable, alone or with a strain, whose stiffness was taken from the learned potential. So only distortions with this cell's period were tried. The film is a bulk cell with no surfaces, which can stretch and shear out of its plane. Its strain is counted from the stress-free cell's lattice in the same functional, made tetragonal at its own volume, and is positive in tension. The electrode gives only its lattice, which is relaxed in that functional without spin. The misfit is between the two crystals' lattices, each averaged to its ideal phase's symmetry. Force constants are by central differences: along all 69 directions in PBEsol, and along the soft and polar ones (10 in r²SCAN+rVV10 and 10 in the LDA) in the others, with PBEsol's between the rest. Optical permittivities and Born charges are by perturbation theory, which VASP doesn't have for meta-GGAs. So each permittivity that is labelled r²SCAN+rVV10 has that functional's structure and forces, but PBEsol's optical part and Born charges on that structure. For fields of 1 MV/cm, the atoms are relaxed at fixed strain under the field's forces on their zero-field Born charges, with the symmetry that the field leaves. Gaps are on a finer mesh through Γ. A hybrid's is for the r²SCAN+rVV10 structure, as PBEsol's gap there plus the hybrid's change from it on a coarse mesh. The dielectric-dependent hybrid is PBE0 with its share of exact exchange set to 1 over PBEsol's mean optical permittivity there.", "definitions": "Permittivities are relative and at fixed strain, for one domain with classical ions at 0 K, and have no part from moving walls, hopping defects or carriers. a, b and c are the conventional axes of the ideal rutile structure, as this cell deforms them. Where it shears them, values along a, b and c are along the three perpendicular directions that lie nearest to them. A mean is a third of the trace. A numerical range is for every force constant being 0.1 eV/Å² stiffer or softer, and a permittivity is given as over a value where a direction that carries a dipole is too flat to resolve. The permittivity between two fields is the change in electric displacement over the change in field, each applied to the relaxed cell. An axis's soft mode is the lowest transverse vibration that gives at least a tenth of the ions' permittivity along it, or else the one that gives most. Where several give about a tenth, a slight change in the forces can change which that is. Even with no strain, a film's plane can split equal vibrations, and so their share. A negative frequency is an imaginary one. A polar distortion is one that allows a polarisation which the ions on their ideal sites wouldn't, and may be only a dopant's off-centring. Shifts are from the nearest ideal sites, less the anions' mean shift. Their polarisation has no part from the electrons, and includes that of the atoms that move around a dopant or vacancy, which isn't ferroelectricity. Space groups hold within 0.012 Å, and coordinations are Hoppe's effective ones. A cell's framework is the bonds of the cations on Ti's sites, up to 1.3 times each one's mean length. The cell counts as its phase while it keeps most of the ideal framework's bonds, gains few others, and keeps roughly its shape, so it may be tilted, distorted, or rebuilt around a dopant.", "known_errors": ["Against measurements, where the first method is judged by marks that were set beforehand. In these checks alone, a cell with any polar distortion counts as having a 1/ε of 0, since none of the measured crystals is ferroelectric.", "1/ε of rutile, anatase, SnO₂ and GeO₂ at room temperature, in r²SCAN+rVV10, PBEsol and the LDA: 7 values are off by a mean 27%, 31% and 21%, or with signs −23%, −31% and −19% (mark 20%). That misses.", "1/ε of rutile, titanates and BaZrO₃ under 50 K, in r²SCAN+rVV10, PBEsol and the LDA: 6 values are off by a mean 32%, 49% and 31%, or with signs −27%, −49% and −2.7% (mark 20%). That misses.", "1/ε between undoped oxides or their axes, in r²SCAN+rVV10, PBEsol and the LDA: 20 changes are off by 23%, 24% and 26% of their mean size (mark 50%); the sign is right in 20, 20 and 20 of 20 (mark 80%). That passes. Scored again afterwards, with each polar cell's own permittivity: 20 changes are off by 24%, 26% and 26% of their mean size; the sign is right in 20, 19 and 20 of 20.", "Anatase's soft mode under strain, with no measurement on strained rutile, in r²SCAN+rVV10, PBEsol and the LDA: 3 changes are off by 113%, 121% and 62% of their mean size (mark 50%); the sign is right in 3, 3 and 3 of 3 (mark 100%). That misses.", "SrTiO₃'s permittivity between ±1 MV/cm at room temperature, from a fit that is probably extrapolated, and which of two directions in rutile a field lowers more, in r²SCAN+rVV10, PBEsol and the LDA: 1 value is off by 39%, 54% and 17%, or with signs 39%, 54% and 17% (mark 30%); the sign is right in 1, 1 and 1 of 1 (mark 100%). That misses.", "Undoped oxides' soft modes at room temperature, in r²SCAN+rVV10, PBEsol and the LDA: 11 values are off by a mean 17%, 27% and 15%, or with signs −14%, −27% and −9% (mark 15%). That misses.", "Lattice constants from rutile to RuO₂, IrO₂ and SnO₂, in r²SCAN+rVV10, PBEsol and the LDA: 6 changes are off by 10%, 17% and 16% of their mean size (mark 20%); the sign is right in 6, 6 and 6 of 6 (mark 100%). That passes.", "Undoped oxides' lattice constants at room temperature, in r²SCAN+rVV10, PBEsol and the LDA: 12 values are off by a mean 0.2%, 0.3% and 1.2%, or with signs −0.2%, −0.3% and −1.2% (mark 0.5%). That passes.", "Undoped oxides' optical permittivity, which for the first method is PBEsol's on its structure, in r²SCAN+rVV10, PBEsol and the LDA: 7 values are off by a mean 15%, 16% and 15%, or with signs 15%, 16% and 15% (mark 10%). That misses.", "Undoped oxides' gaps, mostly optical ones, in HSE06, the dielectric-dependent hybrid, r²SCAN+rVV10, PBEsol and the LDA: 18 values are off by a mean 8%, 6%, 29%, 42% and 40%, or with signs −2.6%, 3.0%, −29%, −42% and −40% (mark 10%); 11 changes are off by 38%, 20%, 38%, 48% and 43% of their mean size (mark 50%); the sign is right in 10, 11, 10, 9 and 10 of 11 (mark 80%). That passes.", "Undoped rutile TiO₂ is much too soft here. Its permittivity in r²SCAN+rVV10 is about 270 along a and 440 along c, against a measured 90 and 167 at room temperature, and 115 and 251 at 4 K (Samara and Peercy). So it probably turns polar too readily with strain or dopants. In PBEsol even the stress-free crystal distorts, by its vibration at (½, ½, ¼), which the real one doesn't.", "A ferroelectric cell's permittivity is that of one frozen domain. So a dopant or strain that makes it more polar can lower it here, and yet raise it at room temperature, by bringing the Curie point nearer. No such permittivity has a check against measurements.", "A finer k-mesh moved a soft mode's force constant by up to 0.1 eV/Å² in rutile, anatase and SrTiO₃, which is about 3% of a permittivity of 100, and 30% of one of 1,000. Equivalent axes can differ by as much. Four cases were repeated whole on finer meshes, which moved their gaps by under 1%.", "In the first 63 repeats in Quantum ESPRESSO, with other potentials, PBEsol's 1/ε differed by a median 3%. Soft crystals differed more: KTaO₃'s permittivity was about 330 here and 2,500 there, and BaO's 109 and 75.", "The learned potential slightly favours polar forms. Of the first 135 cells that were searched again from another seed, two ended lower, by 1 and 4 meV per formula unit. "], "static_permittivity_normal_to_the_film": {"r²SCAN+rVV10": 165, "PBEsol": 155, "LDA": 185}, "static_permittivity_along_a_b_c": {"r²SCAN+rVV10": [95.6, 95.6, 165], "PBEsol": [77.4, 77.4, 155], "LDA": [92.6, 92.6, 185]}, "mean_static_permittivity": {"r²SCAN+rVV10": 119, "PBEsol": 103, "LDA": 124}, "optical_permittivity_along_a_b_c": {"PBEsol on the r²SCAN+rVV10 structure": [6.42, 6.42, 8.38], "PBEsol": [6.22, 6.22, 8.21], "LDA": [6.51, 6.51, 8.5]}, "normal to the film": {"static_permittivity's_numerical_range": {"r²SCAN+rVV10": [158, 172], "PBEsol": [149, 162], "LDA": [177, 194]}, "permittivity_between_fields_of_±1_MV_per_cm": {"r²SCAN+rVV10": 171, "PBEsol": 160, "LDA": 197}, "polarisation_gained_in_each_field_uC_per_cm2": {"r²SCAN+rVV10": [15.02, 15.02], "PBEsol": [14.05, 14.05], "LDA": [17.38, 17.38]}, "energy_stored_in_each_field_J_per_cm3": {"r²SCAN+rVV10": [7.63, 7.63], "PBEsol": [7.07, 7.07], "LDA": [8.95, 8.95]}}, "soft_mode_along_a_b_c_per_cm": {"r²SCAN+rVV10": [116, 116, 156], "PBEsol": [120, 120, 157], "LDA": [123, 123, 151]}, "its_share_of_the_ions'_permittivity": {"r²SCAN+rVV10": [0.56, 0.56, 0.86], "PBEsol": [0.56, 0.56, 0.63], "LDA": [0.49, 0.49, 0.89]}, "the_cell's_lowest_and_highest_optical_vibration_per_cm": {"PBEsol": [62, 763]}, "gap_eV": {"r²SCAN+rVV10": 2.42, "PBEsol": 2.13, "LDA": 2.03, "HSE06": 3.59, "dielectric-dependent hybrid": 3.33}, "dielectric-dependent_hybrid's_share_of_exact_exchange": 0.141, "space_group": {"r²SCAN+rVV10": "I-4", "PBEsol": "I-4", "LDA": "I-4"}, "a_b_c_A": {"r²SCAN+rVV10": [4.747, 4.747, 2.903], "PBEsol": [4.769, 4.769, 2.891], "LDA": [4.724, 4.724, 2.865]}, "angles_deg": {"r²SCAN+rVV10": [90.0, 90.0, 90.0], "PBEsol": [90.0, 90.0, 90.0], "LDA": [90.0, 90.0, 90.0]}, "volume_per_formula_unit_A3": {"r²SCAN+rVV10": 32.71, "PBEsol": 32.87, "LDA": 31.98}, "mean_polar_shift_of_Ti_along_a_b_c_A": {"r²SCAN+rVV10": [0.0, 0.0, 0.0], "PBEsol": [0.0, 0.0, 0.0], "LDA": [0.0, 0.0, 0.0]}, "as_a_film": {"normal_along_a_b_c": [0.0, 0.0, 1.0], "electrode's_a_A": {"r²SCAN+rVV10": [4.747], "PBEsol": [4.769], "LDA": [4.724]}, "strain_of_a_that_sets_the_plane_percent": {"r²SCAN+rVV10": [3.56], "PBEsol": [3.83], "LDA": [3.8]}, "mean_stress_in_the_plane_GPa": {"r²SCAN+rVV10": 9.4, "PBEsol": 8.4, "LDA": 10.7}, "energy_over_the_stress-free_cell_meV_per_formula_unit": {"r²SCAN+rVV10": 76.6, "PBEsol": 75.1, "LDA": 91.2}}, "what_explains_them_in_r²SCAN+rVV10": {"by_element": {"Ti": {"mean_bond_A": 1.95, "shortest_bond_A": 1.862, "coordination": 5.4, "largest_shift_A": 0.17, "mean_PBEsol_born_charge_along_a_b_c_e": [5.41, 5.41, 7.45]}, "O": {"largest_shift_A": 0.03, "mean_PBEsol_born_charge_along_a_b_c_e": [-2.7, -2.7, -3.72]}}, "framework's_bonds": {"ideal": 48, "lost": 0, "new": 0}, "valence_edge": {"over_the_mean_potential_at_the_oxygen_cores_eV": 122.6, "elements'_shares": {"O": 0.94, "Ti": 0.06}}, "conduction_edge": {"over_the_mean_potential_at_the_oxygen_cores_eV": 125.02, "elements'_shares": {"Ti": 0.95, "O": 0.05}}}, "changes": {"from": "rutile TiO₂, as a (001) film at 0% biaxial strain", "1000 over the static permittivity normal to the film": {"r²SCAN+rVV10": 3.8, "PBEsol": 5.4, "LDA": 2.4, "methods_agree_on_the_sign": "yes"}, "1000 over the mean static permittivity": {"r²SCAN+rVV10": 5.3, "PBEsol": 7.7, "LDA": 4.0, "methods_agree_on_the_sign": "yes"}, "the permittivity between fields of ±1 MV/cm normal to the film": {"r²SCAN+rVV10": -133.0, "PBEsol": -255.0, "LDA": -75.0, "methods_agree_on_the_sign": "yes"}, "the gap, in eV": {"r²SCAN+rVV10": 0.21, "PBEsol": 0.26, "LDA": 0.19, "HSE06": 0.19, "dielectric-dependent hybrid": 0.33, "methods_agree_on_the_sign": "yes"}}, "r²SCAN+rVV10_structure": {"cell_A": [[4.747, 4.747, 0.0], [4.747, -4.747, 0.0], [-4.747, 0.0, -5.806]], "fractional_positions": {"Ti": "0.3799 0.8995 0.7495; 0.1064 0.6404 0.2504; 0.8697 0.3500 0.7495; 0.2650 0.2686 0.4996; 0.6440 0.1100 0.2504; 0.0250 0.9951 0.0005; 0.7346 0.7310 0.4996; 0.4755 0.5053 0.0005", "O": "0.3753 0.1820 0.7508; 0.3750 0.5662 0.7506; 0.0583 0.7519 0.5005; 0.4441 0.7512 0.5009; 0.1264 0.3167 0.2495; 0.1252 0.9309 0.2491; 0.1930 0.4995 0.9992; 0.8755 0.0688 0.7508; 0.8755 0.6844 0.7506; 0.5569 0.2498 0.5009; 0.9422 0.2486 0.5005; 0.6231 0.4328 0.2495; 0.3062 0.9997 0.9992; 0.6906 0.0000 0.9994; 0.6238 0.8181 0.2491; 0.8088 0.4995 0.9994"}}, "run_times": ["a search with the learned potential PET-MAD, 3 runs (12 to 24 atoms): 35 to 130 s each on 16 vCPUs (AMD EPYC).", "PBEsol relaxation in VASP, 8 runs (12 to 24 atoms): 137 to 577 s each on 16 vCPUs (AMD EPYC, Intel Xeon).", "PBEsol forces on displaced atoms in VASP, 12 runs (24 atoms): 512 to 1,022 s each on 16 vCPUs (AMD EPYC, Intel Xeon).", "r²SCAN+rVV10 relaxation in VASP, 3 runs (12 to 24 atoms): 706 to 1,492 s each on 16 vCPUs (AMD EPYC).", "PBEsol permittivity and Born charges by perturbation theory in VASP, 3 runs (24 atoms): 1,219 to 1,226 s each on 16 vCPUs (AMD EPYC).", "r²SCAN+rVV10 forces on displaced atoms in VASP, 5 runs (24 atoms): 696 to 987 s each on 16 vCPUs (AMD EPYC, Intel Xeon).", "r²SCAN+rVV10 relaxation under constant forces in VASP, 2 runs (24 atoms): 1,164 to 1,260 s each on 16 vCPUs (AMD EPYC).", "r²SCAN+rVV10 levels on a fine mesh in VASP (24 atoms): 645 s on 16 vCPUs (AMD EPYC).", "PBEsol relaxation under constant forces in VASP (24 atoms): 346 s on 16 vCPUs (AMD EPYC).", "PBEsol levels on a fine mesh in VASP, 3 runs (24 atoms): 265 to 343 s each on 16 vCPUs (AMD EPYC).", "LDA relaxation in VASP, 3 runs (12 to 24 atoms): 337 to 877 s each on 16 vCPUs (AMD EPYC).", "LDA forces on displaced atoms in VASP, 2 runs (24 atoms): 286 to 562 s each on 16 vCPUs (Intel Xeon).", "LDA permittivity and Born charges by perturbation theory in VASP (24 atoms): 941 s on 16 vCPUs (AMD EPYC).", "LDA relaxation under constant forces in VASP (24 atoms): 435 s on 16 vCPUs (AMD EPYC).", "LDA levels on a fine mesh in VASP (24 atoms): 317 s on 16 vCPUs (Intel Xeon).", "HSE06 single point in VASP, 2 runs (24 atoms): 667 to 722 s each on 32 vCPUs (AMD EPYC).", "dielectric-dependent hybrid single point in VASP (24 atoms): 601 s on 32 vCPUs (AMD EPYC)."]}